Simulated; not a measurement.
{"formula": "Pd4SnB", "space_group": "Cmc2_1", "property": "Mössbauer parameters", "of": {"nucleus": "119Sn"}, "method": {"name": "r²SCAN", "program": "dft", "known_error": "In our tests its isomer shifts missed 27 measured ones by 0.12 mm/s on average, and its splittings were typically a quarter off, and too large for tin(II)."}, "notes": ["The parameters are for atoms at rest. Velocities are for the γ ray of 23.87 keV. The splitting has the sign of eQVzz, for the excited level's tabulated quadrupole moment Q of −132 mb (Stone, IAEA, INDC(NDS)-0833, 2021).", "The isomer shift is against CaSnO₃ or SnO₂, from the density at the nucleus by a straight line that is fitted to the measured shifts of 27 sites. How well it ranks similar crystals hasn't been tested.", "Spin–orbit coupling is left out, which can move the gradients at and beside Sn. In our tests it moved some heavy elements' by next to nothing, and Bi's in Bi₂Se₃ by over half."], "values": {"sites": {"Sn": {"isomer_shift_mm_per_s": 1.62, "quadrupole_splitting_mm_per_s": -1.39, "Vzz_1e21_V_per_m2": 16.7, "asymmetry": 0.16, "Vzz_axis": "at 82° to its shortest bond (to Pd)"}}}, "structure": {"cell": {"a": 4.36, "b": 14.92, "c": 5.635}, "sites": [["Pd", "4a", 0, 0.0283, 0], ["Pd", "4a", 0, 0.1741, 0.3783], ["Pd", "4a", 0, 0.2101, 0.8752], ["Pd", "4a", 0, 0.4104, 0.1373], ["Sn", "4a", 0, 0.3689, 0.6228], ["B", "4a", 0, 0.0971, 0.6715]], "relaxed_in": "r²SCAN", "starting_structure": "a calculated one from the Alexandria database"}, "ground_state": {"method": "r²SCAN", "program": "dft", "energy_above_hull_meV_per_atom": 72, "magnetic_order": "none"}, "notes_on_the_results": {"notes": ["By Löwdin's projections, Sn's valence shell holds 1.38 s and 2.68 p electrons, of which the p orbital along the axis of Vzz holds 0.80 electrons, and the two across it 0.94 each on average. These counts move charge from anions to cations, so they compare only between sites with like neighbours, and to about 0.03 electron. In our tests an imbalance of under 0.2 electron followed the gradient poorly. In a few test crystals an s electron was worth about +3.6 mm/s of shift, and a p electron −0.4."]}, "run_times": {"this_property": ["r²SCAN single point with electric field gradients (12 atoms, 1,050 k-points): 52 s on 16 vCPUs (Intel Xeon).", "r²SCAN single point with electric field gradients (12 atoms, 480 k-points): 31 s on 4 vCPUs (AMD EPYC).", "r²SCAN single point (12 atoms, 480 k-points): 2.0 min on 4 vCPUs (Intel Xeon).", "Together these used 24 vCPU-minutes."]}}